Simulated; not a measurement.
{"series": "recombinative desorption, as the reaction changes (crystal: Si; face: (001)-2×1; cover of the other sites: none; site: the two atoms of one dimer; a guest atom: with one Sn atom in the nearest like top site that isn't bonded to the site)", "what_changes": "the reaction", "about": "These values are gathered from the members' own records, and the series may have further members that aren't given here. A pair of members is compared in the methods that have both. The methods disagree on it if two put it in opposite orders, each by more than any stated margin, and it's otherwise too close to tell if one is within that margin. Signs are counted likewise. A percentage is null where the mean size is within the margin. Agreement between methods doesn't show that they're right.", "quantities": [{"quantity": "the largest rise on the whole way from the reactants to the products, any desorption included, in eV", "methods_and_checks": ["Plane-wave PAW DFT on slabs in the DFT code, with no zero-point terms. A learned potential proposed the structures, r²SCAN+rVV10 converged them, and any other method is a single point on those. This sort of step missed our check against measurements. Against 6 measured barriers to the desorption of H₂ from Si, Ge and diamond, and of HCl and HBr from Ge, with zero-point terms added and the lowest of our mechanisms for each, r²SCAN+rVV10 was off by 0.33 eV on average (15% of their mean size), and too high in 4. On the same structures the error was 0.34 eV (15%) in HSE06-D3(BJ), 0.43 eV (19%) in rev-vdW-DF2, 0.49 eV (21%) in RPBE. Of 8 differences over 0.3 eV between those cases, r²SCAN+rVV10 had the right sign in 8, and was off by 0.63 eV (39%) on average. Most of the references rest on desorption peaks with an assumed prefactor, and are uncertain by about 15%. The largest misses, on diamond, are each for one mechanism. RPBE has no dispersion term, so can put a state that dispersion binds, as it does a large adsorbed molecule, far too high. The methods' agreement is therefore also counted without it."], "members": [{"member": "Cl* + H* → HCl(g), at the two atoms of one dimer (Si–Cl and Si–H)", "note": "No saddle was found.", "r²SCAN+rVV10": 2.88, "HSE06-D3(BJ)": 2.81, "rev-vdW-DF2": 2.63, "RPBE": 2.27}, {"member": "H* + H* → H₂(g), at the two atoms of one dimer (Si–H and Si–H)", "r²SCAN+rVV10": 2.45, "HSE06-D3(BJ)": 2.41, "rev-vdW-DF2": 2.3, "RPBE": 2.31}], "agreement": {"margin": 0.03, "all methods but RPBE": {"on_each_member's_sign": {"agree": 2, "disagree": 0}, "on_each_pair's_order": {"agree": 1, "disagree": 0}}, "all methods": {"on_each_member's_sign": {"agree": 2, "disagree": 0}, "on_each_pair's_order": {"agree": 0, "disagree": 1}}, "HSE06-D3(BJ) against r²SCAN+rVV10": {"on_each_member's_sign": {"agree": 2, "disagree": 0}, "on_each_pair's_order": {"agree": 1, "disagree": 0}, "mean_difference": -0.055, "mean_absolute_difference_as_percent_of_the_mean_size": 2.1, "mean_absolute_difference_in_changes_between_members_as_percent_of_their_mean_size": 7.0}, "rev-vdW-DF2 against r²SCAN+rVV10": {"on_each_member's_sign": {"agree": 2, "disagree": 0}, "on_each_pair's_order": {"agree": 1, "disagree": 0}, "mean_difference": -0.2, "mean_absolute_difference_as_percent_of_the_mean_size": 7.5, "mean_absolute_difference_in_changes_between_members_as_percent_of_their_mean_size": 23.3}, "RPBE against r²SCAN+rVV10": {"on_each_member's_sign": {"agree": 2, "disagree": 0}, "on_each_pair's_order": {"agree": 0, "disagree": 1}, "mean_difference": -0.375, "mean_absolute_difference_as_percent_of_the_mean_size": 14.1, "mean_absolute_difference_in_changes_between_members_as_percent_of_their_mean_size": 109.3}}}, {"quantity": "the reaction energy, in eV", "methods_and_checks": ["Plane-wave PAW DFT on slabs in the DFT code, with no zero-point terms. A learned potential proposed the structures, r²SCAN+rVV10 converged them, and any other method is a single point on those. This sort of step missed our check against measurements. Against 6 measured barriers to the desorption of H₂ from Si, Ge and diamond, and of HCl and HBr from Ge, with zero-point terms added and the lowest of our mechanisms for each, r²SCAN+rVV10 was off by 0.33 eV on average (15% of their mean size), and too high in 4. On the same structures the error was 0.34 eV (15%) in HSE06-D3(BJ), 0.43 eV (19%) in rev-vdW-DF2, 0.49 eV (21%) in RPBE. Of 8 differences over 0.3 eV between those cases, r²SCAN+rVV10 had the right sign in 8, and was off by 0.63 eV (39%) on average. Most of the references rest on desorption peaks with an assumed prefactor, and are uncertain by about 15%. The largest misses, on diamond, are each for one mechanism. RPBE has no dispersion term, so can put a state that dispersion binds, as it does a large adsorbed molecule, far too high. The methods' agreement is therefore also counted without it."], "members": [{"member": "Cl* + H* → HCl(g), at the two atoms of one dimer (Si–Cl and Si–H)", "r²SCAN+rVV10": 2.88, "HSE06-D3(BJ)": 2.81, "rev-vdW-DF2": 2.63, "RPBE": 2.27}, {"member": "H* + H* → H₂(g), at the two atoms of one dimer (Si–H and Si–H)", "r²SCAN+rVV10": 2.03, "HSE06-D3(BJ)": 1.98, "rev-vdW-DF2": 1.77, "RPBE": 1.62}], "agreement": {"margin": 0.03, "all methods but RPBE": {"on_each_member's_sign": {"agree": 2, "disagree": 0}, "on_each_pair's_order": {"agree": 1, "disagree": 0}}, "all methods": {"on_each_member's_sign": {"agree": 2, "disagree": 0}, "on_each_pair's_order": {"agree": 1, "disagree": 0}}, "HSE06-D3(BJ) against r²SCAN+rVV10": {"on_each_member's_sign": {"agree": 2, "disagree": 0}, "on_each_pair's_order": {"agree": 1, "disagree": 0}, "mean_difference": -0.06, "mean_absolute_difference_as_percent_of_the_mean_size": 2.4, "mean_absolute_difference_in_changes_between_members_as_percent_of_their_mean_size": 2.4}, "rev-vdW-DF2 against r²SCAN+rVV10": {"on_each_member's_sign": {"agree": 2, "disagree": 0}, "on_each_pair's_order": {"agree": 1, "disagree": 0}, "mean_difference": -0.255, "mean_absolute_difference_as_percent_of_the_mean_size": 10.4, "mean_absolute_difference_in_changes_between_members_as_percent_of_their_mean_size": 1.2}, "RPBE against r²SCAN+rVV10": {"on_each_member's_sign": {"agree": 2, "disagree": 0}, "on_each_pair's_order": {"agree": 1, "disagree": 0}, "mean_difference": -0.51, "mean_absolute_difference_as_percent_of_the_mean_size": 20.8, "mean_absolute_difference_in_changes_between_members_as_percent_of_their_mean_size": 23.5}}}]}